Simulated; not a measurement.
{"formula": "PtS2", "space_group": "P-3m1", "property": "the electronic and static permittivities, Born charges and optical vibrations at Γ", "method": {"name": "the dielectric response, starting from the crystal as relaxed in r²SCANh", "program": "our DFT code", "run_in": "r²SCANh", "by_quantity": ["birefringence: r²SCANh, of the electrons alone, at long wavelengths; in size", "refractive index: r²SCANh, of the electrons alone, at long wavelengths"], "in_general": "Perturbation theory gives the electronic permittivity and, except in most magnets, the Born charges. Where it can't take the ground state's functional, another stands in. Harmonic vibrations give the ions' part. Against measurements, r²SCAN's electronic permittivity was typically 5% off (HSE06's 2%), at worst 31% high or 66% low, and the top frequency 3%. Across 120 crystals, r²SCAN's static permittivity was typically 4% off below 20, and 21% above. Our DFT code gives the electrons' response and force constants. A repeat uses VASP. Our own scripts take slopes where runs give only forces or Berry phases, impose symmetry and sum rules, find the modes, and apply Gonze and Lee's formulas.", "caveats": ["Our DFT code calculated the response to a field and the vibrations at Γ by perturbation theory in r²SCANh, for the relaxed crystal. The field's k-mesh was a little too coarse. So the response is corrected by two thirds of the change that r²SCAN shows from that mesh to a converged one, since HSE06's electronic permittivity changed by about that share in our tests."]}, "values": {"electronic_permittivity": 10.09, "static_permittivity": 11.0, "refractive_index": 3.177, "birefringence": 1.342, "lowest_optical_vibration_at_Γ_in_cm⁻¹": 313, "highest_vibration_at_Γ_without_the_longitudinal_shift_in_cm⁻¹": 347, "highest_vibration_at_Γ_with_the_longitudinal_shift_in_cm⁻¹": 347}, "structure": {"cell": {"a": 3.532, "c": 5.73}, "sites": [["Pt", "1a", 0, 0, 0], ["S", "2d", "1/3", "2/3", 0.215]], "relaxed_in": "r²SCANh", "starting_structure": "a measured one from the Crystallography Open Database"}, "notes_on_the_results": {"notes": ["Our DFT code calculated the response to a field and the vibrations at Γ by perturbation theory in r²SCANh, for the relaxed crystal. The field's k-mesh was a little too coarse. So the response is corrected by two thirds of the change that r²SCAN shows from that mesh to a converged one, since HSE06's electronic permittivity changed by about that share in our tests. Uncorrected, its mean is 9.78.", "Electronic permittivity ε∞, with the ions held: 12.68 in the plane of a and b and 4.92 along c, with a mean of 10.09. Well below the gap and above the vibrations, the mean gives a refractive index of 3.177, and the birefringence is 1.342, with the lower index for a field along c.", "Born charges in e, as means over directions: Pt +1.98 (principal values −0.01, +2.98 and +2.98), S −0.99 (principal values −1.49, −1.49 and 0.00).", "Static permittivity, with the ions free and the cell held: 14.1 in the plane of a and b and 4.92 along c, with a mean of 11.0. Of the 0.94 that the ions add to the mean, 0.94 comes from the vibration at 322 cm⁻¹ (kinetic energy 75% S and 25% Pt). The polar vibrations' mean frequency, weighted by what each adds and taken over inverse squares, is 322 cm⁻¹.", "Optical vibrations at Γ, without the longitudinal shift, in cm⁻¹: 313 (×2), 322* (×2), 338*, 347. Those marked * are infrared-active. The lowest one's kinetic energy is 100% S, and the highest one's 100% S. With the field that a long polar wave brings, the polar vibrations reach 340 cm⁻¹ at most, so the highest frequency is still the 347 of one that isn't polar."]}, "run_times": {"this_calculation": ["Our DFT code, r²SCANh DFPT Γ-point phonons with their ground state (3 atoms, 450 k-points): 7.0 min on 16 vCPUs (Intel Xeon).", "Our DFT code, r²SCANh single point (3 atoms, 144 k-points): 5 s on 16 vCPUs (AMD EPYC).", "Our DFT code, r²SCANh DFPT permittivity and Born charges with their ground state (3 atoms, 144 k-points): 28 s on 16 vCPUs (AMD EPYC).", "Our DFT code, r²SCAN DFPT permittivity and Born charges with their ground state, 2 runs (3 atoms): 12 s (144 k-points) and 72 s (450 k-points, 576-point k-mesh for the field's response in a reduced basis) on 4 vCPUs (AMD EPYC).", "Together these used 2.1 vCPU-hours."]}}